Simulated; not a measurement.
{"formula": "MgPd5Al2", "space_group": "Pbam", "property": "electric field gradients and quadrupole couplings", "method": {"name": "r²SCAN", "program": "our DFT code", "known_error": "In our tests on 74 crystals, 83 quadrupole couplings of various elements lay typically 10% from the measured ones, and within 25% four times in five, though small ones can be far off."}, "notes": ["The gradients are for atoms at rest. Vzz is the tensor's principal value of largest size. A coupling is the size of eQVzz/h, for the isotope's tabulated quadrupole moment Q (Stone, IAEA, INDC(NDS)-0833, 2021). A site's number counts its element's sites in the structure's order."], "caution": "Some of these results are doubtful; see the notes after them.", "values": {"sites": {"Mg": {"Vzz_1e21_V_per_m2": 0.69, "asymmetry": 0.74, "isotope": "25Mg", "quadrupole_coupling_size_MHz": 3.33, "highest_NQR_line_MHz": 0.919}, "Pd1": {"Vzz_1e21_V_per_m2": -6.84, "asymmetry": 0.77, "isotope": "105Pd", "quadrupole_coupling_size_MHz": 109, "highest_NQR_line_MHz": 30.0}, "Pd2": {"Vzz_1e21_V_per_m2": -6.63, "asymmetry": 0.13, "isotope": "105Pd", "quadrupole_coupling_size_MHz": 106, "highest_NQR_line_MHz": 31.6}, "Pd3": {"Vzz_1e21_V_per_m2": -5.39, "asymmetry": 0.38, "isotope": "105Pd", "quadrupole_coupling_size_MHz": 86.0, "highest_NQR_line_MHz": 25.1}, "Al": {"Vzz_1e21_V_per_m2": 0.64, "asymmetry": 0.3, "Vzz_axis": "at 48° to its shortest bond (to Pd)", "isotope": "27Al", "quadrupole_coupling_size_MHz": 2.27, "highest_NQR_line_MHz": 0.671}}}, "structure": {"cell": {"a": 5.401, "b": 10.6, "c": 4.079}, "sites": [["Mg", "2a", 0, 0, 0], ["Pd", "2c", 0, 0.5, 0], ["Pd", "4g", 0.0934, 0.2385, 0], ["Pd", "4h", 0.1977, 0.8869, 0.5], ["Al", "4h", 0.1738, 0.6395, 0.5]], "relaxed_in": "r²SCAN", "starting_structure": "a calculated one from the Alexandria database"}, "ground_state": {"method": "r²SCAN", "program": "our DFT code", "energy_above_hull_meV_per_atom": 47, "magnetic_order": "none"}, "notes_on_the_results": {"notes": ["By Löwdin's projections, Al's p orbital along the axis of Vzz holds 0.75 electrons, and the two across it 0.74 each on average. These counts move charge from anions to cations, so they compare only between sites with like neighbours, and to about 0.03 electron. In our tests an imbalance of under 0.2 electron followed the gradient poorly.", "The gradient at Pd1, Pd2 and Pd3 is what is left of large parts that cancel. In our repeats of gradients over 0.3 × 10²¹ V/m² that passed our other checks, our DFT code's and VASP's sizes differed by over a quarter at 3 of 36 sites of Pd and 12 of 55 of Pt.", "At Mg, Pd1, Pd2 and Pd3, a coarser mesh of k-points may change the gradient by up to a quarter, or by 0.04 × 10²¹ V/m² where it is small."]}, "run_times": {"this_property": ["Our DFT code, r²SCAN single point with electric field gradients, 2 runs (16 atoms): 14 s (378 k-points) and 18 s (780 k-points) on 16 vCPUs (Intel Xeon).", "Our DFT code, r²SCAN single point (16 atoms, 378 k-points): 34 s on 16 vCPUs (Intel Xeon).", "Together these used 18 vCPU-minutes."]}}